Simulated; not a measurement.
{"formula": "SrIn2As2", "space_group": "P6_3/mmc", "property": "formation and cohesive energy", "units": {"formation energy": "eV per atom", "cohesive energy": "eV per atom"}, "notes": ["These energies are for 0 K, without zero-point motion, and without spin–orbit coupling unless their method names it.", "The starting structure is a calculated one from the Materials Project, with 10 atoms in the primitive cell.", "A method without structure_from relaxed the crystal itself. Its time sums all of its runs on this crystal, with any search of magnetic orders. A method with structure_from starts from that ground state, whose runs its time leaves out, and so does one with relaxed_again_from, which then relaxes the crystal by its own method. Runs on elements and free atoms, which many crystals share, are mostly left out too. Machines differ, so like runs' times can differ severalfold. K-points are counted before symmetry."], "calculated": {"the local density approximation": [{"method": "LDA", "program": "our DFT code", "notes": ["Its PAW files were made for PBE, and in tests two programs' LDA formation energies typically differed by 0.01 eV per atom, and by 0.02 in oxides."], "values": {"formation energy": -0.641}, "vCPU_hours": 0.11, "longest_run": "Our DFT code, LDA single point with band energies (10 atoms, 128 k-points, bands at 67 k-points): 13 s on 4 vCPUs (AMD EPYC)"}], "GGAs": [{"method": "AM05", "program": "VASP 6.6.1", "values": {"formation energy": -0.598}}, {"method": "BLYP", "program": "our DFT code", "values": {"formation energy": -0.668}, "vCPU_hours": 0.12, "longest_run": "Our DFT code, BLYP single point with band energies (10 atoms, 98 k-points, bands at 53 k-points): 18 s on 4 vCPUs (AMD EPYC)"}, {"method": "PBE", "program": "our DFT code", "values": {"formation energy": -0.622}, "vCPU_hours": 0.12, "longest_run": "Our DFT code, PBE relaxation (10 atoms, 98 k-points, 5 steps): 16 s on 4 vCPUs (AMD EPYC)"}, {"method": "PBEsol", "program": "our DFT code", "values": {"formation energy": -0.612}, "vCPU_hours": 0.14, "longest_run": "Our DFT code, PBEsol relaxation (10 atoms, 98 k-points, 6 steps): 16 s on 4 vCPUs (AMD EPYC)"}, {"method": "revPBE", "program": "our DFT code", "values": {"formation energy": -0.595}, "vCPU_hours": 0.12, "longest_run": "Our DFT code, revPBE relaxation (10 atoms, 98 k-points, 6 steps): 13 s on 4 vCPUs (AMD EPYC)", "notes_on_the_results": {"notes": ["Its formation energy is from fcc Sr (space group Fm-3m, ferromagnetic in revPBE, unlike the real metal), tetragonal In (space group I4/mmm) and grey As (space group R-3m)."]}}, {"method": "RPBE", "program": "our DFT code", "values": {"formation energy": -0.588}, "vCPU_hours": 0.16, "longest_run": "Our DFT code, RPBE relaxation (10 atoms, 98 k-points, 7 steps): 17 s on 4 vCPUs (AMD EPYC)", "notes_on_the_results": {"notes": ["Its formation energy is from fcc Sr (space group Fm-3m, ferromagnetic in RPBE, unlike the real metal), tetragonal In (space group I4/mmm) and grey As (space group R-3m)."]}}], "GGAs with dispersion forces": [{"method": "BEEF-vdW", "program": "VASP 6.6.1", "values": {"formation energy": -0.621}}, {"method": "optB86b-vdW", "program": "VASP 6.6.1", "values": {"formation energy": -0.638}}, {"method": "optB88-vdW", "program": "VASP 6.6.1", "values": {"formation energy": -0.669}}, {"method": "PBE+D3", "program": "our DFT code", "values": {"formation energy": -0.605}, "vCPU_hours": 0.18, "longest_run": "Our DFT code, PBE+D3 single point with band energies (10 atoms, 128 k-points, bands at 247 k-points): 19 s on 16 vCPUs (Intel Xeon)", "notes_on_the_results": {"notes": ["Its formation energy is from fcc Sr (space group Fm-3m), fcc In (space group Fm-3m, not its usual form) and grey As (space group R-3m)."]}}, {"method": "rev-vdW-DF2", "program": "VASP 6.6.1", "values": {"formation energy": -0.639}}, {"method": "revPBE+D3", "program": "our DFT code", "values": {"formation energy": -0.575}, "vCPU_hours": 0.14, "longest_run": "Our DFT code, revPBE+D3 single point with band energies (10 atoms, 128 k-points, bands at 66 k-points): 18 s on 4 vCPUs (AMD EPYC)", "notes_on_the_results": {"notes": ["Its formation energy is from fcc Sr (space group Fm-3m), fcc In (space group Fm-3m, not its usual form) and grey As (space group R-3m)."]}}, {"method": "rVV10", "program": "VASP 6.6.1", "values": {"formation energy": -0.612}, "notes_on_the_results": {"notes": ["Its formation energy is from fcc Sr (space group Fm-3m), fcc In (space group Fm-3m, not its usual form) and grey As (space group R-3m)."]}}, {"method": "vdW-DF-cx", "program": "VASP 6.6.1", "values": {"formation energy": -0.622}}, {"method": "vdW-DF2", "program": "VASP 6.6.1", "values": {"formation energy": -0.652}}, {"method": "vdW-DF3-opt2", "program": "VASP 6.6.1", "values": {"formation energy": -0.639}}], "meta-GGAs": [{"method": "LAK", "program": "VASP 6.6.1", "values": {"formation energy": -0.788}}, {"method": "MS2", "program": "VASP 6.6.1", "values": {"formation energy": -0.611}}, {"method": "revTPSS", "program": "VASP 6.6.1", "notes": ["In our tests this functional took one or more elements, which it isn't run on, to energies that seem too low by over 0.1 eV per atom. A compound could do the same."], "values": {"formation energy": -0.624}}, {"method": "r²SCAN", "program": "our DFT code", "values": {"formation energy": -0.805, "cohesive energy": 3.27}, "vCPU_hours": 0.17, "longest_run": "Our DFT code, r²SCAN single point with band energies (10 atoms, 243 k-points, bands at 244 k-points): 43 s on 4 vCPUs (Intel Xeon)", "notes_on_the_results": {"notes": ["Its formation energy is from fcc Sr (space group Fm-3m, ferromagnetic in r²SCAN, unlike the real metal; the moments lower it by about 8 meV per atom), tetragonal In (space group I4/mmm) and black As (space group Cmce, not its usual form)."]}}, {"method": "r²SCAN", "program": "VASP 6.6.1", "values": {"formation energy": -0.807, "cohesive energy": 3.27}, "notes_on_the_results": {"notes": ["Its formation energy is from fcc Sr (space group Fm-3m, ferromagnetic in r²SCAN, unlike the real metal; the moments lower it by about 8 meV per atom), tetragonal In (space group I4/mmm) and black As (space group Cmce, not its usual form)."]}}, {"method": "r²SCAN+D3", "program": "our DFT code", "values": {"formation energy": -0.807}, "vCPU_hours": 0.14, "longest_run": "Our DFT code, r²SCAN+D3 single point with band energies (10 atoms, 128 k-points, bands at 66 k-points): 18 s on 4 vCPUs (AMD EPYC)", "notes_on_the_results": {"notes": ["Its formation energy is from fcc Sr (space group Fm-3m, ferromagnetic in r²SCAN+D3, unlike the real metal; the moments lower it by about 8 meV per atom), fcc In (space group Fm-3m, not its usual form) and grey As (space group R-3m)."]}}, {"method": "r²SCAN+D4", "program": "our DFT code", "values": {"formation energy": -0.796}, "vCPU_hours": 0.17, "longest_run": "Our DFT code, r²SCAN+D4 single point (10 atoms, 54 k-points, spin-polarised): 15 s on 4 vCPUs (AMD EPYC)", "notes_on_the_results": {"notes": ["Its formation energy is from fcc Sr (space group Fm-3m, ferromagnetic in r²SCAN+D4, unlike the real metal; the moments lower it by about 8 meV per atom), fcc In (space group Fm-3m, not its usual form) and grey As (space group R-3m)."]}}, {"method": "r²SCAN+rVV10", "program": "our DFT code", "values": {"formation energy": -0.797, "cohesive energy": 3.47}, "vCPU_hours": 0.13, "longest_run": "Our DFT code, r²SCAN+rVV10 single point with band energies (10 atoms, 243 k-points, bands at 96 k-points): 28 s on 4 vCPUs (Intel Xeon 6975P-C)", "notes_on_the_results": {"notes": ["Its formation energy is from fcc Sr (space group Fm-3m, ferromagnetic in r²SCAN+rVV10, unlike the real metal; the moments lower it by about 8 meV per atom), fcc In (space group Fm-3m) and grey As (space group R-3m)."]}}, {"method": "SCAN", "program": "VASP 6.6.1", "values": {"formation energy": -0.75}, "notes_on_the_results": {"notes": ["Its formation energy is from fcc Sr (space group Fm-3m, ferromagnetic in SCAN, unlike the real metal), tetragonal In (space group I4/mmm) and grey As (space group R-3m)."]}}], "hybrid functionals": [{"method": "B3LYP", "program": "our DFT code", "values": {"formation energy": -0.781}, "vCPU_hours": 2.1, "longest_run": "Our DFT code, B3LYP relaxation (10 atoms, 72 k-points, 6 steps): 4.5 min on 16 vCPUs (Intel Xeon)"}, {"method": "HSE06", "program": "our DFT code", "values": {"formation energy": -0.731}, "vCPU_hours": 1.5, "longest_run": "Our DFT code, HSE06 relaxation (10 atoms, 72 k-points, 4 steps): 2.6 min on 16 vCPUs (Intel Xeon)", "notes_on_the_results": {"notes": ["Its formation energy is from fcc Sr (space group Fm-3m, ferromagnetic in the lowest state that our search found in HSE06, unlike the real metal; the moments lower it by about 5 meV per atom), tetragonal In (space group I4/mmm) and grey As (space group R-3m)."]}}, {"method": "HSE06+D3", "program": "our DFT code", "values": {"formation energy": -0.738}, "vCPU_hours": 1.1, "longest_run": "Our DFT code, HSE06+D3 relaxation (10 atoms, 72 k-points, 6 steps): 1.8 min on 16 vCPUs (AMD EPYC)", "notes_on_the_results": {"notes": ["Its formation energy is from fcc Sr (space group Fm-3m, ferromagnetic in the lowest state that our search found in HSE06+D3, unlike the real metal; the moments lower it by about 5 meV per atom), fcc In (space group Fm-3m, not its usual form) and grey As (space group R-3m)."]}}, {"method": "HSEsol", "program": "our DFT code", "values": {"formation energy": -0.746}, "vCPU_hours": 2.5, "longest_run": "Our DFT code, HSEsol relaxation (10 atoms, 72 k-points, 5 steps): 4.9 min on 16 vCPUs (Intel Xeon)", "notes_on_the_results": {"notes": ["Its formation energy is from fcc Sr (space group Fm-3m, ferromagnetic in the lowest state that our search found in HSEsol, unlike the real metal), tetragonal In (space group I4/mmm) and black As (space group Cmce; HSEsol puts this form 19 meV per atom lower than grey As)."]}}, {"method": "PBE0", "program": "our DFT code", "values": {"formation energy": -0.753}, "vCPU_hours": 1.3, "longest_run": "Our DFT code, PBE0 relaxation (10 atoms, 72 k-points, 5 steps): 3.2 min on 16 vCPUs (Intel Xeon)"}, {"method": "r²SCAN0", "program": "our DFT code", "values": {"formation energy": -0.871}, "vCPU_hours": 1.3, "longest_run": "Our DFT code, r²SCAN0 relaxation (10 atoms, 72 k-points, 5 steps): 2.2 min on 16 vCPUs (Intel Xeon)", "notes_on_the_results": {"notes": ["Its formation energy is from fcc Sr (space group Fm-3m, ferromagnetic in the lowest state that our search found in r²SCAN0, unlike the real metal), tetragonal In (space group I4/mmm) and grey As (space group R-3m)."]}}, {"method": "r²SCANh", "program": "our DFT code", "values": {"formation energy": -0.831}, "vCPU_hours": 0.95, "longest_run": "Our DFT code, r²SCANh relaxation (10 atoms, 72 k-points, 5 steps): 1.7 min on 16 vCPUs (AMD EPYC)", "notes_on_the_results": {"notes": ["Its formation energy is from fcc Sr (space group Fm-3m, ferromagnetic in the lowest state that our search found in r²SCANh, unlike the real metal; the moments lower it by about 15 meV per atom), tetragonal In (space group I4/mmm) and grey As (space group R-3m)."]}}]}, "without_a_value": [{"methods": ["OFR2 in VASP"], "why": "Our set-up doesn't run it."}]}